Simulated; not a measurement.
{"formula": "Sr2YCu2FeO7", "space_group": "Ima2", "property": "surface energy and band edges", "of": {"face": "(3 0 1)", "terminations": ["O (out of SrO3), with CuFe at 0.74 Å and O at 1.36 Å beneath it as cut", "Cu, with SrO2 (out of SrO3) at 1.01 Å and YO at 1.27 Å beneath it as cut"]}, "method": {"name": "r²SCAN+U (U = 2.5 eV on Fe) on a slab", "program": "dft"}, "notes": ["The cut isn't flat, but goes round some atoms.", "The cut breaks 14.4 Sr–O (2.47 to 3.07 Å), 6.5 Cu–O (1.92 to 2.38 Å), 5.2 Y–O (2.36 to 2.43 Å) and 1.3 Fe–O (1.91 Å) bonds per nm², for the two new faces together.", "The slab's two sides differ, so its energy and stress are their means, and any pair of numbers is in the order of the terminations.", "With a U, the d or f electrons at a face may have several states, and no other was sought.", "The slab is bare and stoichiometric. A learned potential (PET-OMat) chose its cut.", "The remaining notes are on the crystal's structure and ground state.", "r²SCAN binds monovalent Cu in oxides too weakly against divalent Cu and the metal, by about 0.1 eV for each Cu atom in our test against measurement. So it makes Cu₂O unstable against CuO and Cu, though the real one is stable.", "r²SCAN+U can choose the wrong magnetic order, or give one to a crystal that really has none."], "caution": "Some of these results are doubtful; see the notes after them.", "structure": {"cell": {"a": 22.99, "b": 5.452, "c": 5.377}, "sites": [["Sr", "8c", 0.1499, 0.0134, 0], ["Y", "4a", 0, 0, 0.0032], ["Cu", "8c", 0.0713, 0.5004, 0.0035], ["Fe", "4b", 0.25, 0.5669, 0.9555], ["O", "4b", 0.25, 0.6138, 0.6028], ["O", "8c", 0.0615, 0.2471, 0.251], ["O", "8c", 0.0644, 0.748, 0.2558], ["O", "8c", 0.1743, 0.0394, 0.5213]], "relaxed_in": "r²SCAN+U (U = 2.5 eV on Fe)", "starting_structure": "a calculated one from the Materials Project", "slab": {"atoms": 130, "thickness_A": 22.0, "surface_cell": {"a": 5.45, "b": 14.3, "gamma": 101.0}}}, "values": {"mean_surface_energy_J_per_m2": null, "ionisation_energy_eV": null, "electron_affinity_eV": null}, "ground_state": {"method": "r²SCAN+U", "program": "dft", "energy_above_hull_meV_per_atom": 7, "magnetic_order": "antiferromagnetic"}, "notes_on_the_results": {"notes": ["As cut, the slab has an electric field inside, from a polar cut or from charge that passes between its sides, and it wasn't relaxed. Another termination of this face needn't have one. Such a field tilts a slab's levels, and makes its energy depend on its thickness. So its figures are unreliable, and none is given as a value.", "The remaining notes are on the crystal's structure and ground state.", "Learned potentials relaxed some other structures of this formula and put them higher, and DFT didn't calculate them, so one may still be lower.", "The crystal has moments on Cu, which has no U, and in our tests on such compounds the gap in r²SCAN+U was typically a third of HSE06's."], "on_the_method": {"known_error": "None applies, since it gives no value."}}, "run_times": {"this_property": ["The learned potential PET-OMat, first guess at the structure, which DFT may not use (26 atoms): 6 s on 4 vCPUs (AMD EPYC).", "The learned potential PET-OMat, screening and relaxations of candidate slabs, 9 runs: from 10 s (at most 96 atoms) to 5.7 min (at most 200 atoms, 8 faces) on 16 vCPUs, summing to 18 min.", "r²SCAN+U single point, 28 runs (spin-polarised): from 29 s (26 atoms, 88 k-points) to 37 min (104 atoms, 32 k-points, cell with vacuum) on 16 vCPUs, summing to 5.0 h.", "r²SCAN+U single point, 7 runs (spin-polarised, cell with vacuum): from 19 min (130 atoms, 40 k-points) to 31 min (156 atoms, 32 k-points) on 32 vCPUs (Intel Xeon), summing to 2.9 h.", "r²SCAN+U relaxation in a fixed cell, 6 runs (spin-polarised, cell with vacuum): from 2.7 min (104 atoms, 6 k-points, 6 steps) to 22 min (78 atoms, 21 k-points, 5 steps) on 16 vCPUs, summing to 61 min.", "r²SCAN+U relaxation in a fixed cell, 3 runs (spin-polarised, cell with vacuum): from 13 min (130 atoms, 21 k-points, 6 steps) to 21 min (156 atoms, 15 k-points, 5 steps) on 32 vCPUs (Intel Xeon), summing to 54 min.", "HSE06 single point with band energies (26 atoms, 25 k-points, bands at 6 k-points, spin-polarised): 1.9 min on 16 vCPUs (AMD EPYC).", "r²SCAN+U single point with band energies (26 atoms, 25 k-points, bands at 1 k-point, spin-polarised): 94 s on 4 vCPUs (Intel Xeon).", "r²SCAN+U single point with band energies (156 atoms, 32 k-points, bands at 17 k-points, spin-polarised, cell with vacuum): 54 min on 32 vCPUs (Intel Xeon).", "r²SCAN+U single point with band energies (26 atoms, 64 k-points, bands at 1 k-point, spin-polarised): 41 s on 16 vCPUs (Intel Xeon).", "HSE06 single point (78 atoms, 8 k-points, spin-polarised, cell with vacuum): 45 min on 16 vCPUs (Intel Xeon).", "HSE06 single point, 2 runs (spin-polarised, cell with vacuum): 14 min (78 atoms, 8 k-points) and 32 min (104 atoms, 6 k-points) on 32 vCPUs (Intel Xeon).", "Together these used 290 vCPU-hours.", "These runs were for 7 cuts of its faces together."]}}